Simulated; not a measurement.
{"formula": "Rb2Pb2S3", "space_group": "C2/c", "property": "orbital make-up of the electronic states", "method": {"name": "r²SCAN+rVV10, with Löwdin's projections of the states", "program": "our DFT code", "known_error": "In our tests on 61 crystals, our DFT code and VASP agreed within 0.05 eV on a centre and 1 point on a share nine times in ten, but another choice of orbitals often changes a share by 10 to 60% of itself, and typically moves a centre by 0.1 eV, or by 0.3 for an early metal's d and 0.7 for a metal's p."}, "notes": ["Our DFT code projects the states on free atoms' orbitals, made orthogonal by Löwdin's method, and our own script averages over energy, so counts and shares are approximate.", "A shell's centre is the mean energy of the middle 80% of its filled states, over all its element's atoms, and its marks are the means around their 10% and 90% points. Its count includes its share of the bonds, so a formally empty shell has one too.", "Energies are from the valence-band top, and states are counted down to −17 eV. A shell may have gaps between its marks, so its centre is a mean and needn't be a level. Weight in a distant band can pull a mark far out, and the centre too.", "The shares of the highest filled and the lowest empty state are means over any states that are degenerate with them. Those within 0.3 eV can differ, since a flatter band nearby can outweigh that state.", "The rest of the states lies in shells that aren't named, such as most elements' outer s, or in no orbital, as between the atoms. Most metals' empty p shells aren't projected on, so their neighbours' counts and shares take in part of that weight.", "These states are calculated without spin–orbit coupling, which would split Pb 6p and Rb 4p."], "caution": "The crystal's structure or ground state is in some doubt; see the notes after the results.", "structure": {"cell": {"a": 11.861, "b": 10.932, "c": 7.557, "beta": 114.23}, "sites": [["Rb", "8f", 0.0874, 0.1856, 0.0363], ["Pb", "8f", 0.1618, 0.4204, 0.4801], ["S", "4e", 0, 0.5808, 0.25], ["S", "8f", 0.2041, 0.0767, 0.7515]], "relaxed_in": "r²SCAN+rVV10", "starting_structure": "a calculated one from the Open Quantum Materials Database"}, "values": {"filled_shells": {"Rb 4p": {"electrons_per_atom": 6.0, "centre_eV": -10.65, "lower_mark_eV": -11.1, "upper_mark_eV": -10.4}, "Pb 6s": {"electrons_per_atom": 1.8, "centre_eV": -6.98, "lower_mark_eV": -10.4, "upper_mark_eV": -2.0}, "Pb 6p": {"electrons_per_atom": 1.8, "centre_eV": null, "lower_mark_eV": null, "upper_mark_eV": -0.8}, "S 3p": {"electrons_per_atom": 4.9, "centre_eV": -1.56, "lower_mark_eV": -4.0, "upper_mark_eV": -0.5}}, "shares_within_0.3_eV_of_the_valence_band_top_percent": {"S 3p": 76, "Pb 6s": 11, "Pb 6p": 10, "the rest": 3}, "shares_within_0.3_eV_of_the_conduction_band_bottom_percent": {"Pb 6p": 49, "S 3p": 18, "Pb 6s": 6, "the rest": 27}, "shares_of_the_highest_filled_state_percent": {"S 3p": 76, "Pb 6s": 11, "Pb 6p": 10, "the rest": 2}, "shares_of_the_lowest_empty_state_percent": {"Pb 6p": 51, "S 3p": 16, "Pb 6s": 4, "the rest": 30}}, "ground_state": {"method": "r²SCAN+rVV10", "program": "our DFT code", "energy_above_hull_meV_per_atom": 0, "magnetic_order": "none"}, "notes_on_the_results": {"notes": ["Part of Pb 6p lies far down, among the s bands, which pull its lower mark down to −11.5 eV, and can pull its centre too, which comes out at −3.12 eV, so neither is given as a value.", "The highest energy at which Rb 4p holds most of the states is −10.37 eV, and the next band begins 2.40 eV above that.", "The remaining notes are on the crystal's structure and ground state.", "Spin–orbit coupling narrows the gap in r²SCAN+rVV10 little, if at all. In our tests on such compounds of Pb, Bi or Po, that gap was typically 20 to 30% narrower than HSE06's, which may itself be too wide."]}, "run_times": {"this_property": ["Our DFT code, r²SCAN+rVV10 single point with density of states (14 atoms, 4×4×4 k-mesh, 8×8×8 k-mesh for the density of states): 67 s on 16 vCPUs (Intel Xeon)."]}}